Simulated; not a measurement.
{"subject": "A step of wet etching: the Si–Ge bond of SiH(GeH₃)(OH)–GeH₃, attacked in water by peracetic acid, as an oxidant, with 3 further water molecules", "context": "The cluster is a free molecule that stands for one site of SiGe, with no lattice to hold it. The etchant is met in mixtures of HF, H₂O₂ and acetic acid. Clusters and etchants are crossed systematically, so this needn't be a workable etch, and one step's rate isn't a film's etch rate.", "cluster_smiles": "O[SiH:1]([GeH3])[GeH3:2]", "etchant_smiles": "[OH:3][O:4]C(C)=O", "numbered_atoms": "1 is the centre, 2 leaves it, and 3 or an atom like it attacks, and parts from 4. Protons on N, O, S and halogens are free to move, so the names are of the starting forms.", "total_charge": 0, "method": {"search": "A learned potential (OrbMol-v2), with a correction for the solvent that we fitted to DFT, searched at random for the complexes, intermediates and saddles, with protons passing directly or by way of the other molecules. It kept only paths on which the named etchant breaks the named bond, though a water may bind the centre too, and which leave the cluster's other bonds whole. So an attack by another of the molecules, on another bond or on a capping group may be faster. Most of that search ran on a quicker network that we taught to copy the potential, which then refined the lowest. All structures are closed shells, so no path by way of radicals, or of the solid's own electrons and holes, was searched.", "structures_and_vibrations": "B3LYP-D4 in PySCF, in a C-PCM continuum of water with SMD's radii (but at least 2 Å for metals), then converged the lowest candidates, followed each saddle downhill to both its ends by relaxations in short steps, and gave the vibrations, by differences of its forces. Its basis is def2-SVP on H to F, and def2-TZVP on heavier atoms without the main groups' f functions, with diffuse functions on N, chalcogens and halogens. Every structure, vibration and energy here is from DFT or beyond. ", "energies": "Final energies are single points by PySCF, in the def2-TZVPD basis with density fitting, in SMD's continuum of water at 25 °C, with SMD18's radii for Br and I and at least 2 Å for each metal. Elements past Kr have def2's scalar-relativistic core potentials, and there is no other relativity, no spin–orbit coupling and no counterpoise correction. The second continuum is C-PCM, with 1.2 times the van der Waals radii (1.32 Å for H, and at least 2.4 Å for metals) and no surface tensions. The values in a vacuum are on the same structures. There most ions with two or more negative charges don't bind their last electrons, which only the basis holds in. CCSD(T) is a composite estimate of its basis limit in a vacuum, with ωB97M-V's solvation energy added: Hartree–Fock in quadruple zeta, MP2's correlation extrapolated from triple and quadruple zeta (both by PySCF), and Psi4's DLPNO-CCSD(T) less its local MP2 in triple zeta, with its normal cut-offs, but for a tight one on pairs and looser ones on triples. The bases are jun-cc-pV(n+d)Z for H, B to F and Al to Cl, cc-pwCVnZ for the d block, and aug-cc-pwCVnZ less its highest diffuse shell for the heavier p block, with core potentials from Cu on. The d block's outer cores and the heavier p block's d shells are correlated, and other cores are frozen. On 14 small reactions of ours, the local approximation was 0.014 eV (0.6% of their mean size) from canonical CCSD(T) on average, and at most 0.04 eV (3%), and bound every complex a little too weakly.", "charges_and_bond_orders": "Charges, Wiberg's bond orders (both in intrinsic atomic orbitals) and frontier levels are ωB97M-V's in SMD. Atoms are numbered by their lines in that point's own structure, and angles are in degrees.", "free_energies": "A free energy adds to each method's energy the zero-point and thermal terms of a rigid rotor and harmonic oscillator, with Grimme's free-rotor entropy for soft modes, at 1 mol/L. Each state is the lowest arrangement that was found for it, with no symmetry number or entropy of conformers, so values are for one bond. Changes of conformer and of hydrogen bonds, the moves of protons away from an intermediate's centre or within the reactants' and products' complexes, and a metal's uptake of water are all taken to be fast.", "barriers_and_rates": "The barrier is the largest rise in free energy along the path, from the separate reactants, their complex, or any intermediate that is reached before that rise's top. B3LYP-D4, with estimated thermal terms, judges which minima off the path are so reached. But where such a minimum seemed deep enough to raise the barrier, and its way in lay within about 30 kJ/mol of that top, ωB97M-V at 25 °C settles it for all methods. Every method's barrier is along the path that is lowest by ωB97M-V, which needn't be its own lowest. Rates are Eyring's, with no tunnelling or recrossing. The continuum is that of pure water at 25 °C at every temperature, which is a rough stand-in for a hot or concentrated bath, and its own entropy is counted in the energy. Bringing molecules together costs a gas's entropy here, so a barrier from the separate reactants probably grows too fast with temperature, by roughly 15 kJ/mol in 100 K, and these rates give no reliable activation energy."}, "known_errors": "These calculations missed their check against measurements, in every method. On 31 measured rates of molecules in water, ωB97M-V's barriers are 13 kJ/mol (17%) off on average, which is over a hundredfold in rate. It orders 49 of 53 clearly different pairs of molecules' rates rightly, but its differences are about as far off as the measured ones are large. Against 19 etch rates of Si, Ge and their compounds, each taken as one site's barrier, it's 27 kJ/mol (30%) off, and orders only 16 of 21 clear pairs rightly, so it doesn't predict selectivities. Its 22 activation energies are 30 kJ/mol (51%) too low on average. No molecule tested an oxidation, fluoride's attack on Si, or any bond of Si or Ge but Si–O, and nothing tested HfO₂, ZrO₂, a low-k film or any III–V compound but AlN. For bonds of Ge, ωB97M-V rightly makes SiGe slower than Si in TMAH, but with a barrier 40 kJ/mol (46%) too high. That of Ge in H₂O₂ is 57 (83%) too high, which wrongly makes it slower than Si there, though it really etches far faster. In our oxidations by peroxides, ωB97M-V is on average 14 kJ/mol (about 12% of the barrier) above CCSD(T) at 100 highest saddles whose O–O is over 1.7 Å, by up to 49, but on average level with it at 292 shorter ones. So a barrier with a long O–O is probably too high, and its choice between two mechanisms with unlike O–O lengths is unreliable. The products' complex is the lowest oxidised form that was found, which may lie further steps beyond the last saddle. In our own tests, three new searches in place of the one, with an earlier and less thorough way of following them up, moved 102 barriers by 4 kJ/mol (6%) on average, 13 of them by over 10, and by at most 26. Converging and vibrating the structures again in a triple-zeta basis on every atom moved 21 smaller cases' barriers by 1.2 kJ/mol (1.4%) on average, and by at most 4. The forces leave out the grid's response. Adding it, on a finer grid, moved 34 structures' free energies by 0.3 kJ/mol on average (0.4% of a typical barrier), and by at most 3.", "separate_reactants": {"about": "The zero of every level is the cluster alone at 1 mol/L, and the etchant together with its waters at 1 mol/L, each in the continuum.", "cluster": {"centre": "Si2", "centre's_charge": 0.78, "centre's_neighbours": [{"atoms": "Si2–Ge4", "group": "GeH₃, which leaves", "length_ang": 2.397, "bond_order": 0.95, "charge": 0.18}, {"atoms": "Si2–O1", "group": "OH", "length_ang": 1.675, "bond_order": 0.74, "charge": -0.91, "hydrogen_bonds_accepted": 0, "angle_from_the_leaving_atom": 111}, {"atoms": "Si2–Ge3", "group": "GeH₃", "length_ang": 2.397, "bond_order": 0.95, "charge": 0.18, "angle_from_the_leaving_atom": 110}, {"atoms": "Si2–H6", "group": "H", "length_ang": 1.485, "bond_order": 0.93, "charge": -0.14, "angle_from_the_leaving_atom": 110}], "highest_filled_eV": -9.087, "lowest_empty_eV": 0.9}, "etchant_with_its_waters": {"molecules": "C₂H₄O₃ + 3 H₂O", "highest_filled_eV": -11.032}}, "mechanism": "oxidation in several steps", "lowest_path_found": [{"point": "the reactants' complex", "molecules": "C₂H₄O₃ + Ge₂SiH₈O + 3 H₂O", "free_energy_at_25_C_kJ_per_mol": {"ωB97M-V": 14.9, "PBE0-D3(BJ)": 11.9, "r²SCAN-D4": 14.5, "LC-ωPBE-D3(BJ)": 13.0, "ωB97M-V in C-PCM": 23.1}, "energy_without_thermal_terms_by_ωB97M-V_kJ_per_mol": -40.6, "centre": "Si2", "centre's_charge": 0.75, "centre's_neighbours": [{"atoms": "Si2–Ge4", "group": "GeH₃, which leaves", "length_ang": 2.395, "bond_order": 0.95, "charge": 0.18}, {"atoms": "Si2–O1", "group": "OH", "length_ang": 1.671, "bond_order": 0.74, "charge": -0.88, "hydrogen_bonds_accepted": 1, "angle_from_the_leaving_atom": 111}, {"atoms": "Si2–Ge3", "group": "GeH₃", "length_ang": 2.392, "bond_order": 0.97, "charge": 0.21, "angle_from_the_leaving_atom": 110}, {"atoms": "Si2–H14", "group": "H", "length_ang": 1.491, "bond_order": 0.9, "charge": -0.16, "angle_from_the_leaving_atom": 109}], "imaginary_modes_counted_as_real_per_cm": ["4i"]}, {"point": "saddle 1", "what": "Between the two ends of its descents, Si2–O5 forms, H21 moves from O5 to O12 and H30 moves from O12 to O10.", "unstable_mode_per_cm": "539i", "that_mode_mostly_changes": ["O12–H30", "O10–H30"], "free_energy_at_25_C_kJ_per_mol": {"ωB97M-V": 68.9, "PBE0-D3(BJ)": 66.8, "r²SCAN-D4": 58.1, "LC-ωPBE-D3(BJ)": 67.3}, "energy_without_thermal_terms_by_ωB97M-V_kJ_per_mol": 12.3, "note": "By ωB97M-V, with the thermal terms, it lies under a neighbouring minimum, and so is no barrier from that side.", "centre": "Si2", "centre's_charge": 0.78, "centre's_neighbours": [{"atoms": "Si2–Ge4", "group": "GeH₃, which leaves", "length_ang": 2.398, "bond_order": 0.94, "charge": 0.18}, {"atoms": "Si2–O1", "group": "OH", "length_ang": 1.779, "bond_order": 0.55, "charge": -0.91, "hydrogen_bonds_accepted": 1, "angle_from_the_leaving_atom": 99}, {"atoms": "Si2–Ge3", "group": "GeH₃", "length_ang": 2.415, "bond_order": 0.92, "charge": 0.14, "angle_from_the_leaving_atom": 114}, {"atoms": "Si2–O5", "group": "O(O)", "length_ang": 2.013, "bond_order": 0.35, "charge": -0.51, "hydrogen_bonds_accepted": 1, "angle_from_the_leaving_atom": 91}, {"atoms": "Si2–H14", "group": "H", "length_ang": 1.487, "bond_order": 0.88, "charge": -0.17, "angle_from_the_leaving_atom": 119}], "other_changing_bonds": [{"atoms": "O5–H21", "length_ang": 1.568, "bond_order": 0.17}, {"atoms": "O10–H30", "length_ang": 1.193, "bond_order": 0.43}, {"atoms": "O12–H21", "length_ang": 1.022, "bond_order": 0.67}, {"atoms": "O12–H30", "length_ang": 1.227, "bond_order": 0.4}]}, {"point": "intermediate 1", "what": "an adduct", "molecules": "Ge₂SiC₂H₁₁O₄⁻ + H₃O⁺ + 2 H₂O", "free_energy_at_25_C_kJ_per_mol": {"ωB97M-V": 72.7, "PBE0-D3(BJ)": 70.7, "r²SCAN-D4": 55.2, "ωB97M-V in C-PCM": 76.1}, "energy_without_thermal_terms_by_ωB97M-V_kJ_per_mol": 6.7, "centre": "Si2", "centre's_charge": 0.87, "centre's_neighbours": [{"atoms": "Si2–Ge4", "group": "GeH₃, which leaves", "length_ang": 2.425, "bond_order": 0.87, "charge": 0.15}, {"atoms": "Si2–O1", "group": "OH", "length_ang": 1.731, "bond_order": 0.63, "charge": -0.84, "hydrogen_bonds_accepted": 1, "angle_from_the_leaving_atom": 125}, {"atoms": "Si2–Ge3", "group": "GeH₃", "length_ang": 2.403, "bond_order": 0.91, "charge": 0.14, "angle_from_the_leaving_atom": 117}, {"atoms": "Si2–O5", "group": "O(O)", "length_ang": 1.865, "bond_order": 0.41, "charge": -0.52, "hydrogen_bonds_accepted": 1, "angle_from_the_leaving_atom": 82}, {"atoms": "Si2–H14", "group": "H", "length_ang": 1.541, "bond_order": 0.77, "charge": -0.27, "angle_from_the_leaving_atom": 91}]}, {"point": "saddle 2", "what": "Between the two ends of its descents, H21 moves from O10 to O1 and H25 moves from O11 to O10.", "unstable_mode_per_cm": "345i", "that_mode_mostly_changes": ["O10–H25", "O11–H25"], "free_energy_at_25_C_kJ_per_mol": {"ωB97M-V": 65.0, "PBE0-D3(BJ)": 60.6, "r²SCAN-D4": 51.0, "LC-ωPBE-D3(BJ)": 66.3, "ωB97M-V in C-PCM": 73.3}, "energy_without_thermal_terms_by_ωB97M-V_kJ_per_mol": 8.8, "note": "By ωB97M-V, with the thermal terms, it lies under a neighbouring minimum, and so is no barrier from that side.", "centre": "Si2", "centre's_charge": 0.81, "centre's_neighbours": [{"atoms": "Si2–Ge4", "group": "GeH₃, which leaves", "length_ang": 2.4, "bond_order": 0.93, "charge": 0.16}, {"atoms": "Si2–O1", "group": "OH", "length_ang": 1.819, "bond_order": 0.49, "charge": -0.88, "hydrogen_bonds_accepted": 1, "angle_from_the_leaving_atom": 95}, {"atoms": "Si2–Ge3", "group": "GeH₃", "length_ang": 2.422, "bond_order": 0.89, "charge": 0.15, "angle_from_the_leaving_atom": 117}, {"atoms": "Si2–O5", "group": "O(O)", "length_ang": 1.889, "bond_order": 0.44, "charge": -0.55, "hydrogen_bonds_accepted": 0, "angle_from_the_leaving_atom": 95}, {"atoms": "Si2–H14", "group": "H", "length_ang": 1.486, "bond_order": 0.89, "charge": -0.18, "angle_from_the_leaving_atom": 116}], "other_changing_bonds": [{"atoms": "O1–H21", "length_ang": 1.537, "bond_order": 0.19}, {"atoms": "O10–H21", "length_ang": 1.028, "bond_order": 0.65}, {"atoms": "O10–H25", "length_ang": 1.271, "bond_order": 0.36}, {"atoms": "O11–H25", "length_ang": 1.153, "bond_order": 0.47}]}, {"point": "intermediate 2", "what": "an adduct", "molecules": "Ge₂SiC₂H₁₂O₄ + 3 H₂O", "free_energy_at_25_C_kJ_per_mol": {"ωB97M-V": 32.0, "PBE0-D3(BJ)": 38.8, "r²SCAN-D4": 34.9, "LC-ωPBE-D3(BJ)": 36.4, "ωB97M-V in C-PCM": 33.0}, "energy_without_thermal_terms_by_ωB97M-V_kJ_per_mol": -24.9, "centre": "Si2", "centre's_charge": 0.69, "centre's_neighbours": [{"atoms": "Si2–Ge4", "group": "GeH₃, which leaves", "length_ang": 2.387, "bond_order": 0.96, "charge": 0.22}, {"atoms": "Si2–O1", "group": "OH₂", "length_ang": 2.404, "bond_order": 0.17, "charge": -0.76, "hydrogen_bonds_accepted": 0, "angle_from_the_leaving_atom": 81}, {"atoms": "Si2–Ge3", "group": "GeH₃", "length_ang": 2.391, "bond_order": 0.96, "charge": 0.22, "angle_from_the_leaving_atom": 118}, {"atoms": "Si2–O5", "group": "O(O)", "length_ang": 1.769, "bond_order": 0.57, "charge": -0.53, "hydrogen_bonds_accepted": 0, "angle_from_the_leaving_atom": 104}, {"atoms": "Si2–H14", "group": "H", "length_ang": 1.478, "bond_order": 0.92, "charge": -0.14, "angle_from_the_leaving_atom": 115}]}, {"point": "saddle 3", "what": "Between the two ends of its descents, Si2–O6 forms, Ge4–O5 forms, Si2–Ge4 breaks and O5–O6 breaks.", "unstable_mode_per_cm": "493i", "that_mode_mostly_changes": ["O5–O6", "Ge4–O5"], "free_energy_at_25_C_kJ_per_mol": {"ωB97M-V": 77.6, "PBE0-D3(BJ)": 67.7, "r²SCAN-D4": 38.7, "LC-ωPBE-D3(BJ)": 97.3, "ωB97M-V in C-PCM": 85.5}, "energy_without_thermal_terms_by_ωB97M-V_kJ_per_mol": 22.8, "centre": "Si2", "centre's_charge": 0.84, "centre's_neighbours": [{"atoms": "Si2–Ge4", "group": "GeH₃(O), which leaves", "length_ang": 2.513, "bond_order": 0.7, "charge": 0.23}, {"atoms": "Si2–O1", "group": "OH₂", "length_ang": 1.927, "bond_order": 0.4, "charge": -0.72, "hydrogen_bonds_accepted": 0, "angle_from_the_leaving_atom": 91}, {"atoms": "Si2–Ge3", "group": "GeH₃", "length_ang": 2.39, "bond_order": 0.95, "charge": 0.2, "angle_from_the_leaving_atom": 111}, {"atoms": "Si2–O5", "group": "O(Ge)(O)", "length_ang": 1.731, "bond_order": 0.61, "charge": -0.56, "hydrogen_bonds_accepted": 0, "angle_from_the_leaving_atom": 70}, {"atoms": "Si2–O6", "group": "O(C)(O)", "length_ang": 2.85, "bond_order": 0.06, "charge": -0.35, "hydrogen_bonds_accepted": 0, "angle_from_the_leaving_atom": 102}, {"atoms": "Si2–H14", "group": "H", "length_ang": 1.481, "bond_order": 0.89, "charge": -0.17, "angle_from_the_leaving_atom": 134}], "other_changing_bonds": [{"atoms": "Ge4–O5", "length_ang": 2.513, "bond_order": 0.19}, {"atoms": "O5–O6", "length_ang": 1.669, "bond_order": 0.69}], "other_imaginary_modes_counted_as_real_per_cm": ["16i"]}, {"point": "the products' complex", "molecules": "Ge₂SiH₈O₂ + C₂H₄O₂ + 3 H₂O", "free_energy_at_25_C_kJ_per_mol": {"ωB97M-V": -441.7, "PBE0-D3(BJ)": -423.0, "r²SCAN-D4": -427.8, "LC-ωPBE-D3(BJ)": -437.3, "ωB97M-V in C-PCM": -432.2}, "energy_without_thermal_terms_by_ωB97M-V_kJ_per_mol": -509.2, "centre": "Si2", "centre's_charge": 1.26, "centre's_neighbours": [{"atoms": "Si2–Ge4", "group": "GeH₃(O), which leaves", "length_ang": 3.225, "bond_order": 0, "charge": 0.82}, {"atoms": "Si2–O1", "group": "OH", "length_ang": 1.644, "bond_order": 0.8, "charge": -0.92, "hydrogen_bonds_accepted": 0}, {"atoms": "Si2–Ge3", "group": "GeH₃", "length_ang": 2.403, "bond_order": 0.9, "charge": 0.13}, {"atoms": "Si2–O5", "group": "O(Ge)", "length_ang": 1.647, "bond_order": 0.73, "charge": -0.96, "hydrogen_bonds_accepted": 1}, {"atoms": "Si2–H14", "group": "H", "length_ang": 1.485, "bond_order": 0.87, "charge": -0.2}]}], "barrier": {"at_25_C_kJ_per_mol": {"ωB97M-V": 77.6, "PBE0-D3(BJ)": 70.7, "r²SCAN-D4": 58.1, "LC-ωPBE-D3(BJ)": 97.3, "ωB97M-V in C-PCM": 85.5}, "range_over_the_methods_kJ_per_mol": 39.2, "that_range_as_percent_of_ωB97M-V's_barrier": 51, "by_ωB97M-V_it_runs": "from the separate reactants to saddle 3", "its_parts_by_ωB97M-V_kJ_per_mol": {"energy_in_a_vacuum": 26.0, "the_continuum": -3.2, "zero_point_energy": 2.9, "thermal_enthalpy": 2.3, "minus_T_times_entropy": 49.6}, "the_same_rise_by_the_structures'_B3LYP-D4_kJ_per_mol": 63.3}, "rates": [{"celsius": 25, "barrier_by_ωB97M-V_kJ_per_mol": 77.6, "log10_of_the_rate_per_second_with_1_mol_per_L_of_etchant": {"ωB97M-V": -0.8, "PBE0-D3(BJ)": 0.4, "r²SCAN-D4": 2.6, "LC-ωPBE-D3(BJ)": -4.3, "ωB97M-V in C-PCM": -2.2}, "log10_of_the_dilute_rate_constant_from_the_separate_reactants_by_ωB97M-V_L_per_mol_s": -0.8}, {"celsius": 80, "barrier_by_ωB97M-V_kJ_per_mol": 87.4, "log10_of_the_rate_per_second_with_1_mol_per_L_of_etchant": {"ωB97M-V": -0.1, "PBE0-D3(BJ)": 0.7, "r²SCAN-D4": 2.6, "LC-ωPBE-D3(BJ)": -3.0, "ωB97M-V in C-PCM": -1.2}}], "net_reaction": {"about": "That bond's reaction with the neutral reagent, between separate molecules in the continuum with no explicit water, each at 1 mol/L but for water, which is pure. The path's own products may differ from these, as by taking up water. Against eight measured equilibria, ωB97M-V's net reactions are 28 kJ/mol (109%) too favourable for the four in which HF replaces a borate's OH, and 6 (47%) off on average for the rest.", "smiles": "CC(=O)OO + O[SiH]([GeH3])[GeH3] >> CC(=O)O + O[SiH]([GeH3])[O][GeH3]", "free_energy_at_25_C_kJ_per_mol": {"ωB97M-V": -459.0, "PBE0-D3(BJ)": -434.3, "r²SCAN-D4": -438.4, "LC-ωPBE-D3(BJ)": -453.6, "CCSD(T)": -462.4, "ωB97M-V in C-PCM": -453.6}, "energy_without_thermal_terms_by_ωB97M-V_kJ_per_mol": -464.6}, "other_saddles_or_held_points": {"about": "These are the structures' own B3LYP-D4 energies, with no thermal terms, above the reactants' complex. None is on the paths above.", "list": [{"between": ["the products' complex", "intermediate 1"], "is_a_saddle": true, "energy_kJ_per_mol": 58.3, "changing_bonds_ang": ["Si–Ge 2.48", "Ge–O 2.65", "O–O 1.60"]}]}, "starts_in_the_search": 7744, "series": ["Si(GeH₃)–GeH₃, with H or OH on the centre, in which what changes is the number of OH groups on the centre", "SiH(GeH₃)(OH)–GeH₃ with each etchant"], "structures_ang": {"the separate cluster": ["O -0.888 0.195 2.021", "Si 0.234 -0.151 0.826", "Ge 0.859 1.815 -0.393", "Ge -0.575 -1.838 -0.672", "H -1.759 0.521 1.744", "H 1.406 -0.667 1.578", "H 1.937 1.473 -1.443", "H 1.424 2.909 0.540", "H -0.359 2.405 -1.136", "H -1.830 -1.343 -1.421", "H -0.950 -3.135 0.079", "H 0.502 -2.183 -1.724"], "the reactants' complex": ["O -2.051 0.329 -0.169", "Si -1.586 1.298 1.110", "Ge -0.885 3.401 0.211", "Ge 0.193 0.300 2.366", "O -1.301 0.645 -2.660", "O -0.004 1.180 -2.381", "C 0.893 0.248 -1.987", "C 2.211 0.882 -1.673", "O 0.618 -0.930 -1.878", "O 2.118 -2.600 -0.238", "O -2.249 -2.264 0.189", "O -0.030 -3.390 1.282", "H -2.120 -0.667 -0.024", "H -2.750 1.516 2.015", "H -1.062 4.503 1.278", "H -1.721 3.789 -1.027", "H 0.600 3.371 -0.196", "H -0.263 -0.951 3.148", "H 1.358 -0.106 1.442", "H 0.732 1.322 3.393", "H -1.678 0.534 -1.729", "H 2.309 0.909 -0.576", "H 3.015 0.251 -2.076", "H 2.282 1.903 -2.067", "H 1.671 -1.986 -0.862", "H 2.694 -2.030 0.295", "H -2.403 -2.708 -0.659", "H -1.426 -2.681 0.558", "H 0.063 -2.957 2.145", "H 0.771 -3.110 0.771"], "saddle 1": ["O 1.442 0.560 2.412", "Si 0.937 0.091 0.772", "Ge -0.934 1.611 0.621", "Ge 2.886 0.794 -0.434", "O 0.247 -0.893 -0.843", "O -0.150 -0.042 -1.933", "C 0.459 -0.336 -3.095", "C 0.056 0.640 -4.162", "O 1.240 -1.256 -3.236", "O -2.466 -1.259 2.238", "O -0.581 -0.496 3.863", "O -1.880 -2.077 0.039", "H 1.590 1.506 2.565", "H 0.830 -1.324 1.218", "H -2.222 1.007 0.013", "H -1.322 2.164 2.016", "H -0.596 2.853 -0.243", "H 2.582 1.344 -1.847", "H 3.645 1.914 0.322", "H 3.895 -0.366 -0.626", "H -1.050 -1.624 -0.349", "H -0.838 1.211 -3.882", "H 0.896 1.338 -4.312", "H -0.112 0.096 -5.102", "H 0.208 -0.083 3.413", "H -3.024 -0.473 2.115", "H -1.693 -0.975 2.838", "H -0.227 -1.240 4.373", "H -1.684 -3.027 0.086", "H -2.136 -1.656 1.162"], "intermediate 1": ["O 1.290 -1.715 0.228", "Si 1.881 -0.229 -0.433", "Ge 2.672 1.432 1.112", "Ge 1.709 0.421 -2.763", "O 0.125 0.396 -0.402", "O -0.511 0.256 0.916", "C -1.426 1.193 1.186", "C -1.592 2.343 0.251", "O -2.076 1.010 2.210", "O -1.087 -2.614 0.311", "O -2.173 -1.812 2.515", "O -1.871 -1.048 -1.581", "H 1.978 -2.392 0.316", "H 3.269 -0.853 -0.677", "H 1.681 2.571 1.461", "H 3.946 2.120 0.555", "H 3.105 0.812 2.468", "H 0.588 1.392 -3.211", "H 3.051 1.076 -3.182", "H 1.565 -0.840 -3.658", "H -1.135 -0.425 -1.359", "H -0.623 2.836 0.085", "H -2.321 3.045 0.670", "H -1.940 1.974 -0.725", "H -0.108 -2.278 0.328", "H -1.537 -2.301 1.177", "H -2.180 -0.828 2.522", "H -3.101 -2.079 2.610", "H -1.673 -1.375 -2.473", "H -1.505 -2.087 -0.459"], "saddle 2": ["O 1.648 0.682 1.717", "Si 0.501 0.978 0.337", "Ge 2.282 0.951 -1.304", "Ge -0.207 3.129 1.131", "O -0.562 1.037 -1.224", "O -1.974 1.076 -0.877", "C -2.626 -0.064 -1.116", "C -4.077 0.050 -0.748", "O -2.110 -1.069 -1.580", "O 2.481 -1.741 1.804", "O 0.824 -3.142 0.723", "O 0.321 -2.316 -1.656", "H 2.388 1.305 1.784", "H -0.287 -0.193 0.802", "H 2.020 1.731 -2.615", "H 3.579 1.542 -0.693", "H 2.658 -0.491 -1.741", "H 1.005 3.979 1.595", "H -0.969 3.987 0.091", "H -1.132 3.029 2.373", "H 2.173 -0.760 1.811", "H -4.296 -0.704 0.024", "H -4.333 1.049 -0.377", "H -4.681 -0.189 -1.636", "H 1.597 -2.466 1.248", "H 2.586 -2.010 2.730", "H 0.620 -2.790 -0.222", "H -0.009 -3.103 1.223", "H 1.054 -1.752 -1.953", "H -0.476 -1.735 -1.651"], "intermediate 2": ["O 1.683 0.549 2.216", "Si 0.227 0.921 0.339", "Ge 2.275 1.001 -0.892", "Ge -0.363 2.828 1.649", "O -0.793 1.067 -1.098", "O -2.188 1.089 -0.703", "C -2.861 -0.011 -1.098", "C -4.306 0.086 -0.711", "O -2.348 -0.937 -1.693", "O 2.554 -1.969 1.888", "O 1.365 -3.068 -0.307", "O 0.240 -1.698 -2.397", "H 2.454 1.131 2.297", "H -0.233 -0.380 0.871", "H 2.024 1.117 -2.411", "H 3.094 2.227 -0.439", "H 3.116 -0.263 -0.637", "H 0.905 3.584 2.099", "H -1.242 3.811 0.846", "H -1.140 2.420 2.919", "H 2.047 -0.376 2.135", "H -4.574 -0.821 -0.148", "H -4.515 0.980 -0.112", "H -4.906 0.107 -1.634", "H 2.119 -2.348 1.081", "H 2.277 -2.544 2.618", "H 1.941 -3.718 -0.736", "H 0.990 -2.529 -1.048", "H 0.769 -0.973 -2.763", "H -0.610 -1.284 -2.131"], "saddle 3": ["O -0.580 0.438 -2.070", "Si 0.414 0.136 -0.446", "Ge 2.524 0.625 -1.458", "Ge -0.591 2.194 0.588", "O 0.700 0.146 1.261", "O 1.626 -1.133 1.799", "C 0.883 -2.107 2.272", "C 1.709 -3.280 2.747", "O -0.345 -2.104 2.325", "O -2.591 -0.813 1.270", "O -0.332 2.839 -3.114", "O -2.977 -0.335 -1.401", "H -1.548 0.166 -1.937", "H -0.033 -1.270 -0.569", "H 3.653 0.668 -0.406", "H 2.499 1.999 -2.167", "H 2.910 -0.425 -2.525", "H 0.506 3.273 0.723", "H -1.649 2.716 -0.417", "H -1.295 2.043 1.950", "H -0.544 1.358 -2.482", "H 1.371 -3.562 3.755", "H 1.514 -4.126 2.070", "H 2.783 -3.059 2.756", "H -1.737 -1.189 1.580", "H -2.660 0.042 1.724", "H 0.623 3.013 -3.080", "H -0.718 3.468 -2.482", "H -2.862 -0.557 -0.440", "H -3.255 -1.163 -1.824"], "the products' complex": ["O 0.203 2.475 1.234", "Si 1.256 1.907 0.107", "Ge 2.740 0.265 1.044", "Ge 0.802 0.323 -2.666", "O 0.406 1.286 -1.160", "O -1.321 -1.664 -0.433", "C -0.398 -2.111 0.392", "C 0.443 -3.214 -0.182", "O -0.236 -1.668 1.531", "O -1.235 0.625 2.561", "O -2.916 0.195 0.407", "O -2.203 2.208 -1.305", "H -0.317 1.821 1.771", "H 2.010 3.103 -0.347", "H 2.375 -0.043 2.511", "H 4.192 0.799 1.039", "H 2.741 -1.067 0.269", "H 1.592 1.268 -3.583", "H -0.574 -0.043 -3.229", "H 1.625 -0.889 -2.220", "H -1.257 1.932 -1.319", "H -0.206 -4.046 -0.496", "H 1.178 -3.562 0.553", "H 0.959 -2.840 -1.080", "H -0.871 -0.250 2.273", "H -1.272 0.606 3.529", "H -1.911 -0.925 -0.040", "H -2.535 0.485 1.263", "H -2.750 0.947 -0.214", "H -2.517 2.075 -2.212"]}, "run_times": ["search by a learned potential (OrbMol-v2) plus a model of solvation (30 atoms): 1,049 s on 32 vCPUs (AMD EPYC).", "convergence of saddles, with the descents to their ends, by B3LYP-D4 in C-PCM water, in PySCF, 4 runs (30 atoms): 797 to 1,672 s each on 16 vCPUs (AMD EPYC, Intel Xeon).", "relaxation of the lowest candidates by B3LYP-D4 in C-PCM water, in PySCF, 4 runs (30 atoms): 542 to 897 s each on 16 vCPUs (AMD EPYC, Intel Xeon).", "vibrations by B3LYP-D4 in C-PCM water, in PySCF, 7 runs (30 atoms): 779 to 883 s each on 32 vCPUs (AMD EPYC, Intel Xeon).", "search by a learned potential (OrbMol-v2) plus a model of solvation, 3 runs (12 to 18 atoms): 19 to 634 s each on 16 vCPUs (AMD EPYC).", "relaxation of the lowest candidates by B3LYP-D4 in C-PCM water, in PySCF, 5 runs (8 to 18 atoms): 30 to 246 s each on 4 vCPUs (AMD EPYC).", "vibrations by B3LYP-D4 in C-PCM water, in PySCF, 3 runs (8 to 12 atoms): 50 to 295 s each on 4 vCPUs (AMD EPYC).", "vibrations by B3LYP-D4 in C-PCM water, in PySCF, 2 runs (13 to 18 atoms): 136 to 214 s each on 16 vCPUs (AMD EPYC).", "search by a learned potential (OrbMol-v2) plus a model of solvation, 2 runs (8 to 9 atoms): 22 to 279 s each on 4 vCPUs (AMD EPYC).", "def2-TZVPD single points in PySCF, in four functionals in SMD water, and in ωB97M-V also in C-PCM and a vacuum, 7 runs (30 atoms): 670 to 1,069 s each on 8 vCPUs (AMD EPYC, Intel Xeon).", "def2-TZVPD single points in PySCF, in four functionals in SMD water, and in ωB97M-V also in C-PCM and a vacuum, 5 runs (8 to 18 atoms): 44 to 325 s each on 4 vCPUs (AMD EPYC, Intel Xeon)."]}